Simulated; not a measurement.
{"formula": "Na3Mn(CO3)(PO4)", "space_group": "P2_1/m", "property": "dielectric response", "method": {"name": "r²SCAN+U (U = 1.7 eV on Mn) finite displacements for the vibrations and the Born charges, by forces and Berry phases, and HSE06 perturbation theory for the electronic permittivity, at 0 K, in its magnetic order and averaged over that order's domains", "program": "dft", "known_error": "In our tests of this method on magnetic insulators in which HSE06 gave a value, most of them with a U, the electronic permittivity was typically 5% from the measured one (12 crystals, whose mean errors reached 10%), and the static one typically 7% (15, many measured at room temperature, whose mean errors reached 21%)."}, "notes": ["Perturbation theory here doesn't take r²SCAN with spin, so the electronic permittivity is HSE06's, on the same structure.", "The indices and the reflectance, at normal incidence, hold well below the gap and above the vibrations, and the polarisability is by Clausius and Mossotti's relation. A single permittivity is a mean over directions, and the single index and the reflectance follow from the mean electronic permittivity. The principal indices are listed lowest first, and the birefringence is their spread.", "Tensors have x along a and y in the plane of a and b, and a Born tensor is that of the atom at its site's listed position, with a row for each direction of the field. An element's sites are numbered in the structure's order.", "The listed frequencies are harmonic, at Γ and transverse, with each degenerate set given once. Stability away from Γ wasn't calculated.", "The remaining notes are on the crystal's structure and ground state.", "In our tests on oxides of divalent Mn or Ni, the gap in r²SCAN with a U was mostly too narrow, by up to 1.8 eV.", "r²SCAN+U can choose the wrong magnetic order, or give one to a crystal that really has none."], "values": {"static_permittivity": 6.97, "electronic_permittivity": 2.43, "ionic_permittivity": 4.54, "refractive_index": 1.56, "principal_refractive_indices": [1.529, 1.566, 1.586], "birefringence": 0.057, "reflectance_below_the_gap": 0.048, "electronic_polarisability_Å3_per_formula_unit": 11.9, "static_permittivity_tensor": [[7.96, 0, 0.62], [0, 7.06, 0], [0.62, 0, 5.91]], "electronic_permittivity_tensor": [[2.45, 0, 0], [0, 2.34, 0], [0, 0, 2.52]], "born_charges_e": [{"site": "Na1", "mean": 1.07, "tensor": [[1.09, 0, -0.02], [0, 0.99, 0], [0.01, 0, 1.14]]}, {"site": "Na2", "mean": 1.12, "tensor": [[1.18, 0.03, 0.03], [0.02, 1.06, 0.02], [-0.02, -0.03, 1.12]]}, {"site": "Mn", "mean": 2.32, "tensor": [[2.07, 0, -0.11], [0, 2.5, 0], [0.1, 0, 2.38]]}, {"site": "C", "mean": 2.0, "tensor": [[2.57, 0, 0.01], [0, 0.23, 0], [0.01, 0, 3.2]]}, {"site": "P", "mean": 3.28, "tensor": [[3.24, 0, 0.22], [0, 3.49, 0], [-0.3, 0, 3.12]]}, {"site": "O1", "mean": -1.66, "tensor": [[-1.87, 0, -0.64], [0, -1.16, 0], [-0.49, 0, -1.95]]}, {"site": "O2", "mean": -1.43, "tensor": [[-1.82, 0, 0.4], [0, -0.75, 0], [0.47, 0, -1.73]]}, {"site": "O3", "mean": -1.63, "tensor": [[-2.29, 0, 0.3], [0, -1.17, 0], [0.39, 0, -1.44]]}, {"site": "O4", "mean": -1.43, "tensor": [[-1.02, 0, -0.11], [0, -0.73, 0], [-0.09, 0, -2.53]]}, {"site": "O5", "mean": -1.43, "tensor": [[-1.95, 0, -0.36], [0, -0.73, 0], [-0.42, 0, -1.6]]}, {"site": "O6", "mean": -1.67, "tensor": [[-1.19, -0.21, 0.12], [-0.25, -2.4, 0.4], [0.18, 0.42, -1.41]]}], "infrared_active_frequencies_cm-1": [101, 114, 131, 140, 148, 153, 162, 163, 186, 198, 198, 207, 211, 219, 227, 230, 257, 265, 279, 283, 301, 396, 472, 537, 564, 612, 690, 713, 858, 945, 1007, 1021, 1083, 1094, 1418, 1525], "permittivity_that_each_adds": [0.42, 0.0, 0.11, 0.0, 0.1, 0.17, 1.17, 0.04, 0.26, 0.02, 0.01, 0.23, 0.05, 0.21, 0.1, 0.06, 0.15, 0.21, 0.38, 0.2, 0.11, 0.0, 0.02, 0.04, 0.03, 0.04, 0.0, 0.01, 0.01, 0.0, 0.09, 0.1, 0.0, 0.08, 0.05, 0.05], "other_optical_frequencies_cm-1": [63, 94, 94, 100, 113, 116, 129, 139, 153, 157, 165, 168, 180, 184, 205, 208, 223, 224, 253, 260, 261, 275, 287, 301, 405, 466, 565, 569, 615, 692, 718, 864, 947, 1002, 1027, 1040, 1084, 1430, 1466], "highest_polar_longitudinal_frequency_cm-1": 1581}, "measured": ["Measured: refractive index 1.563 (sidorenkite, at 589 nm)."], "structure": {"cell": {"a": 5.116, "b": 6.726, "c": 8.972, "beta": 90.33}, "sites": [["Na", "2e", 0.2394, 0.25, 0.4174], ["Na", "4f", 0.247, 0.5005, 0.7579], ["Mn", "2e", 0.7771, 0.25, 0.8626], ["C", "2e", 0.7371, 0.25, 0.5611], ["P", "2e", 0.3004, 0.25, 0.0897], ["O", "2e", 0.1779, 0.25, 0.9326], ["O", "2e", 0.5301, 0.25, 0.6427], ["O", "2e", 0.6019, 0.25, 0.0728], ["O", "2e", 0.7176, 0.25, 0.4183], ["O", "2e", 0.9639, 0.25, 0.6246], ["O", "4f", 0.2186, 0.0661, 0.1813]], "relaxed_in": "r²SCAN+U (U = 1.7 eV on Mn)", "starting_structure": "a measured one from the Crystallography Open Database"}, "ground_state": {"method": "r²SCAN+U", "program": "dft", "energy_above_hull_meV_per_atom": 0, "magnetic_order": "antiferromagnetic"}, "notes_on_the_results": {"notes": ["Of the 4.54 that the ions add to the mean permittivity, 1.17 comes from the vibration at 162 cm⁻¹ (kinetic energy 50% Na and 39% O), 0.42 from that at 101 cm⁻¹ (83% Na and 13% O) and 0.38 from that at 279 cm⁻¹ (72% Na and 20% O). The polar vibrations' mean frequency, weighted by what each adds and taken over inverse squares, is 178 cm⁻¹.", "The lowest optical vibration's kinetic energy is 62% Na and 27% O, and the highest one's 71% C and 28% O.", "The structure's symmetry forbids piezoelectricity.", "For comparison, the crystal was relaxed again and calculated wholly in PBEsol, with a U of 3.9 eV on Mn. Its volume there is 1.2% larger. Its gap on the k-mesh is then 3.61 eV. That gives a mean electronic permittivity of 2.62 and a static one of 7.54, with the lowest vibration at 62 cm⁻¹. That relaxation, and any run in PBEsol with phonons or Berry phases, count in this record's times, but not in its values."]}, "run_times": {"this_property": ["r²SCAN+U finite-difference Γ-point phonons with their ground state (52 atoms, 16 k-points, spin-polarised): 28 min on 16 vCPUs (Intel Xeon).", "r²SCAN+U single point with Berry-phase polarisation, 79 runs (52 atoms, 3×3×3 k-mesh, spin-polarised): 21 s to 2.8 min each on 16 vCPUs, summing to 66 min.", "HSE06 single point (52 atoms, 8 k-points, spin-polarised): 68 s on 16 vCPUs (Intel Xeon).", "HSE06 DFPT permittivity and Born charges with their ground state (52 atoms, 8 k-points, further k-points of its own for the field's response, spin-polarised): 18 min on 32 vCPUs (Intel Xeon).", "PBEsol+U single point, 2 runs (52 atoms, spin-polarised): 15 s (16 k-points) and 53 s (72 k-points) on 16 vCPUs (AMD EPYC).", "PBEsol+U relaxation (52 atoms, 16 k-points, spin-polarised, 7 steps): 30 s on 16 vCPUs (AMD EPYC).", "PBEsol+U single point with band energies, 2 runs (52 atoms, 72 k-points, spin-polarised): 62 s (bands at 22 k-points) and 1.8 min (bands at 89 k-points) on 16 vCPUs (AMD EPYC).", "PBEsol+U DFPT Γ-point phonons, permittivity and Born charges with their ground state (52 atoms, 16 k-points, further k-points of its own for the field's response, spin-polarised): 11 min on 16 vCPUs (Intel Xeon).", "Together these used 39 vCPU-hours."]}}